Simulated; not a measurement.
{"formula": "Ba2SrAlSi2", "space_group": "Ibam", "property": "relaxed structure and formation energy", "method": {"name": "r²SCAN", "program": "dft", "known_error": "On alloys and other crystals with few anions or none in our tests, it missed measured formation enthalpies by 0.05 eV per atom and volumes by 1.5% on average. Its competing phases and elements may have used any of our builds. Put on one zero, their energies agreed within 0.13 meV per atom in nine of ten, but about one magnetic run in fifty ended in another state."}, "notes": ["A learned potential took the relaxation's first steps, and DFT finished it. No distortion of lower symmetry was looked for, except any that an order of spins or orbitals brings, so the crystal may be unstable against one.", "The hull is built from a list of measured and predicted phases of these elements, in the same method. Most of those were relaxed by a learned potential and then loosely by DFT, which in a few left the potential's cell as it was.", "The states at the Fermi level are averaged over about 0.1 eV.", "The formation energy is relative to bcc Ba, fcc Sr (ferromagnetic in r²SCAN, unlike the real metal; the moments lower that metal by about 8 meV per Sr atom), fcc Al and diamond Si.", "Our list of phases has no other structure of this formula, so none was compared."], "caution": "Some of these results are doubtful; see the notes after them.", "values": {"formation_energy_eV_per_atom": -0.38, "energy_above_hull_meV_per_atom": 101, "cohesive_energy_eV_per_atom": 3.51, "band_gap_eV": 0.0, "states_at_fermi_level_per_eV_per_atom": 0.36, "unenhanced_sommerfeld_coefficient_mJ_per_K2_per_mol_of_atoms": 0.84, "density_g_per_cm3": 3.78, "volume_Å3_per_atom": 32.59, "magnetic_order": "ferromagnetic", "kind_of_order_is_decided_in_this_method": false, "net_moment_μB_per_formula_unit": 0.96, "dimensions_of_bonding": 3, "is_polar": false, "nearest_neighbours_Å": {"Al–Si": 2.61, "Sr–Si": 3.18, "Ba–Si": 3.27}, "neighbours": {"Ba": "5 Si at 3.27 to 3.82 Å, 2 Al at 3.45 Å, 2 Sr at 4.00 Å and 2 Ba at 4.13 Å", "Sr": "4 Si at 3.18 Å, 2 Sr at 3.48 Å, 2 Al at 3.91 Å and 4 Ba at 4.00 Å", "Al": "4 Si at 2.61 Å and 4 Ba at 3.45 Å", "Si": "2 Al at 2.61 Å (84° apart), 2 Sr at 3.18 Å and 5 Ba at 3.27 to 3.82 Å"}, "shortest_distances_of_other_pairs_Å": {"Al–Al": 3.48, "Si–Si": 3.89}, "lowest_mixture_of_other_formulas": [{"formula": "Ba3Al2Si2", "space_group": "Immm", "share_of_atoms": 0.389, "formation_energy_eV_per_atom": -0.46, "structure_is_from": "the Materials Project"}, {"formula": "BaSrSi", "space_group": "Pnma", "share_of_atoms": 0.25, "formation_energy_eV_per_atom": -0.475, "structure_is_by_analogy": true}, {"formula": "Sr3Al2Si2", "space_group": "Immm", "share_of_atoms": 0.194, "formation_energy_eV_per_atom": -0.483, "structure_is_from": "the Materials Project"}, {"formula": "BaSi", "space_group": "Cmcm", "share_of_atoms": 0.167, "formation_energy_eV_per_atom": -0.531, "structure_is_from": "the Materials Project"}], "energy_above_that_mixture_meV_per_atom": 101}, "structure": {"cell": {"a": 7.81, "b": 14.374, "c": 6.967}, "sites": [["Ba", "8j", 0.1825, 0.3181, 0], ["Sr", "4a", 0, 0, 0.25], ["Al", "4b", 0.5, 0, 0.25], ["Si", "8j", 0.1957, 0.5839, 0]], "relaxed_in": "r²SCAN", "before_relaxation": {"source": "a calculated one from the Alexandria database", "space_group": "Ibam", "cell": {"a": 7.874, "b": 14.344, "c": 6.978}, "sites": [["Ba", "8j", 0.1782, 0.3184, 0], ["Sr", "4a", 0, 0, 0.25], ["Al", "4b", 0.5, 0, 0.25], ["Si", "8j", 0.1976, 0.5847, 0]]}}, "notes_on_the_results": {"notes": ["A rougher run with slight opposed spins ended close enough in energy to parallel spins that those may not be the lowest, so the kind of order isn't decided.", "DFT often gives a metal weak moments that the real one lacks, so this one's may not be real."]}, "run_times": {"relaxation_and_ground_state": ["The learned potential PET-MAD, first guess at the structure, which DFT may not use (12 atoms): 13 s on 4 vCPUs (AMD EPYC).", "r²SCAN single point, 2 runs (12 atoms): 14 s (135 k-points, light settings) and 38 s (32 k-points, spin-polarised) on 4 vCPUs (Intel Xeon).", "r²SCAN single point, 10 runs: from 6 s (12 atoms, 135 k-points, spin-polarised, light settings) to 23 s (12 atoms, 240 k-points, spin-polarised) on 16 vCPUs, summing to 2.1 min.", "r²SCAN relaxation, 2 runs (12 atoms, 120 k-points, 5 steps): 10 s and 18 s (spin-polarised) on 16 vCPUs (AMD EPYC).", "r²SCAN single point with band energies, 3 runs (12 atoms, 240 k-points, spin-polarised): from 14 s (bands at 22 k-points) to 21 s (bands at 115 k-points) on 16 vCPUs (AMD EPYC), summing to 49 s.", "Together these used 59 vCPU-minutes."]}}